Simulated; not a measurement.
{"series": "Films of Li (space group Im-3m) with diffuse faces", "what_changes": "the face and the current's direction", "about": "These values are gathered from the members' own records, and the series may have further members that aren't given here. A pair of members is compared in the methods that have both. The methods disagree on it if two put it in opposite orders, each by more than any stated margin, and it's otherwise too close to tell if one is within that margin. Signs are counted likewise. A percentage is null where the mean size is within the margin. Agreement between methods doesn't show that they're right.", "quantities": [{"quantity": "the resistivity at 10 nm and 295 K, in µΩ cm", "methods_and_checks": ["Plane-wave PAW DFT, on perfect crystals, each at its functional's own 0 K lattice. Each film or square line is a flawless single crystal at 295 K, with the bulk's bands, and with walls that are assumed to scatter every electron diffusely. Grain boundaries, liners, surface states and confinement are left out, so the narrowest widths only show that model's limit. It's solved in the relaxation-time approximation, in which each state takes the transport time of the nearest patch of the Fermi surface in the bulk's full Boltzmann solution for scattering by phonons. A mean is over 192 evenly spread orientations, as for long grains in series. This model passed its lab check on elemental metals' films. With diffuse faces the main method differed from 16 measured rises in resistivity of thin single-crystal films, of 6 elemental metals and nearly all from one laboratory, by 39% on average (12 too low), where our limit for passing is 50%, and gave about half of the one magnet's. It differed from 12 less certain values by a factor of 1.5 on average. An earlier study of this model missed a stricter limit on more films. Lines are unchecked. No compound has a firm check. The indices count a conventional cell whose a, b and c are 3.48, 3.48 and 3.48 Å."], "members": [{"member": "(001), with the current along [100]", "r²SCAN": 13.3, "PBEsol": 14.3, "RPBE": 13.7}, {"member": "(001), with the current at right angles to [100]", "r²SCAN": 13.3, "PBEsol": 14.3, "RPBE": 13.7}, {"member": "(110), with the current along [1-11]", "r²SCAN": 16.2, "PBEsol": 17.4, "RPBE": 16.4}, {"member": "(110), with the current at right angles to [1-11]", "r²SCAN": 14.7, "PBEsol": 15.8, "RPBE": 15.0}, {"member": "(111), with the current along [10-1]", "r²SCAN": 17.1, "PBEsol": 18.4, "RPBE": 17.4}, {"member": "(111), with the current at right angles to [10-1]", "r²SCAN": 17.1, "PBEsol": 18.4, "RPBE": 17.4}], "agreement": {"margin": 0.2, "all methods": {"on_each_member's_sign": {"agree": 6, "disagree": 0}, "on_each_pair's_order": {"agree": 13, "disagree": 0, "too_close_to_tell": 2}}, "PBEsol against r²SCAN": {"on_each_member's_sign": {"agree": 6, "disagree": 0}, "on_each_pair's_order": {"agree": 13, "disagree": 0, "too_close_to_tell": 2}, "mean_difference": 1.15, "mean_absolute_difference_as_percent_of_the_mean_size": 7.5, "mean_absolute_difference_in_changes_between_members_as_percent_of_their_mean_size": 7.8}, "RPBE against r²SCAN": {"on_each_member's_sign": {"agree": 6, "disagree": 0}, "on_each_pair's_order": {"agree": 13, "disagree": 0, "too_close_to_tell": 2}, "mean_difference": 0.317, "mean_absolute_difference_as_percent_of_the_mean_size": 2.1, "mean_absolute_difference_in_changes_between_members_as_percent_of_their_mean_size": 4.1}}}]}